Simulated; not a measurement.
{"material": "amorphous Ga₇₀Ge₃₀ oxide", "nominal_atomic_percent": {"Ga": 26.42, "Ge": 11.32, "O": 62.26}, "how_its_cells_were_made": "The learned potential PET-MAD-S 1.6 cooled 6 melts of about 98 atoms (starting temperature 3000 to 3800 K) at 66 to 83 K/ps, with its pressure corrected to DFT's, to 45% of their starting temperature, and then to 300 K in a few ps. VASP, in r²SCAN+rVV10 without spin, then relaxed each glass's atoms and volume at 0 K. Springs kept the hot anions from pairing. So fast a quench leaves more disorder than a real glass has, and the composition may really crystallise or unmix.", "cell": "Number 3 of 6. One cell's values scatter about the glass's.", "atoms_in_the_cell": {"Ga": 26, "Ge": 11, "O": 61}, "structure": {"method": "A learned potential's quench, last relaxed in r²SCAN+rVV10 by our DFT code.", "cubic_cell_side_angstrom": 10.512, "positions_angstrom": {"Ga": [[2.51, 1.49, 10.49], [6.22, 5.35, 0.17], [5.71, 5.66, 5.08], [9.4, 1.1, 6.51], [9.78, 0.95, 1.13], [8.5, 7.05, 5.3], [5.49, 2.29, 10.31], [4.06, 8.06, 6.36], [2.83, 5.07, 3.74], [9.98, 4.21, 6.75], [8.8, 3.09, 9.18], [7.4, 0.32, 9.66], [7.87, 6.33, 8.1], [1.14, 7.71, 5.46], [1.31, 3.97, 9.19], [2.34, 7.13, 8.61], [1.65, 2.44, 4.45], [9.15, 1.84, 3.75], [9.09, 8.86, 3.12], [6.02, 3.94, 7.76], [0.34, 3.87, 1.47], [1.99, 6.19, 0.88], [5.83, 8.84, 4.23], [3.19, 2.03, 7.59], [0.01, 5.63, 3.76], [5.33, 0.69, 2.31]], "Ge": [[3.92, 10.11, 8.77], [2.97, 4.64, 6.67], [10.04, 8.82, 7.68], [6.58, 2.35, 4.99], [7.57, 4.7, 2.86], [9.22, 8.12, 0.1], [1.61, 9.31, 0.86], [2.78, 9.9, 3.85], [6.67, 8.27, 1.13], [6.32, 0.05, 7.03], [3.63, 3.52, 1.7]], "O": [[1.75, 0.75, 3.77], [3.95, 4.97, 5.21], [3.15, 6.41, 7.05], [5.68, 9.21, 6.16], [0.41, 5.71, 1.72], [7.98, 3.33, 3.93], [8.7, 7.81, 7.16], [10.39, 10.1, 6.59], [8.71, 5.9, 3.45], [3.28, 5.41, 1.96], [10.25, 3.82, 10.15], [5.64, 7.02, 0.61], [1.92, 7.79, 10.46], [2.58, 8.87, 5.31], [8.88, 1.35, 10.1], [5.93, 1.97, 3.43], [7.64, 8.48, 4.31], [2.44, 8.95, 2.39], [0.94, 7.73, 7.36], [9.69, 2.53, 7.59], [3.25, 0.24, 7.29], [4.49, 10.28, 3.88], [3.96, 1.69, 1.37], [8.71, 6.7, 9.78], [1.25, 4.61, 7.39], [4.94, 3.93, 0.5], [5.66, 1.53, 6.39], [4.1, 3.8, 7.8], [3.01, 10.1, 10.31], [7.57, 4.51, 1.12], [10.11, 9.15, 9.38], [6.35, 3.88, 5.92], [3.75, 8.39, 8.24], [2.23, 5.52, 9.65], [5.95, 9.34, 2.29], [2.54, 2.9, 6.02], [7.98, 1.16, 5.21], [9.91, 5.63, 5.61], [10.41, 8.73, 1.35], [10.1, 7.99, 4.46], [6.01, 5.28, 3.32], [6.26, 5.5, 8.81], [4.82, 7.37, 4.76], [1.02, 4.02, 3.54], [9.83, 2.51, 2.1], [10.37, 2.16, 5.11], [4.17, 1.57, 9.27], [2.06, 3.27, 0.8], [3.38, 3.26, 3.4], [6.83, 2.79, 9.02], [7.63, 9.13, 10.36], [6.38, 0.96, 0.66], [1.03, 0.52, 0.79], [8.66, 4.67, 7.98], [8.26, 7.78, 1.75], [7.01, 6.34, 6.22], [1.8, 2.23, 8.88], [7.93, 0.24, 7.75], [5.73, 10.16, 8.7], [9.07, 0.18, 2.71], [1.67, 6.39, 4.3]]}}, "density": {"method": "The volume that VASP's r²SCAN+rVV10 gave after the learned potential's quench.", "known_error": "It was 4% from the measured density (root mean square) in 45 oxide glasses and dense films.", "g_per_cm3": 5.13}, "thermal_conductivity": {"method": "Calculated by the harmonic theory of Allen and Feldman, in r²SCAN+rVV10 without spin, by our plane-wave PAW DFT code. That relaxed the cell's atoms again at its volume, to 0.003 eV/Å, and found its force constants by perturbation theory, at 500 eV and Γ. They were interpolated to 4×4×4 wavevectors, with the long-ranged forces of the Born charges. A mode's diffusivity sums its couplings to the others by the heat flux, and we gave that sum's delta function a Gaussian's standard deviation of 1.2 meV, which is four spacings of the lower half of the modes. The modes have Bose–Einstein statistics, and the structure is frozen at every temperature. Anharmonicity, the long free paths of sound waves, any electrons' heat and a film's interfaces are left out.", "known_error": "It usually reads low, and it failed its check on films. For about 55 bulk oxide glasses at room temperature, it gave a median 0.8 of the measured value, and 0.65 to 1.1 for eight in ten. About a quarter of those were measured as diffusivities, which we multiplied by our own heat capacities. For 19 oxide and nitride films the median was 0.8 too, but that range was 0.5 to 1.6, and it predicted the changes between one laboratory's films no better than assuming none. In–Zn and In–Ga–Zn oxides read 0.45 to 0.75, and no oxide of Hf or Zr could be checked. Other temperatures are nearly unchecked, and the cold values can be much lower still, as Si₃N₄'s was at 100 K.", "at_300_k_w_per_m_k": 0.883, "along_x_y_and_z_at_300_k_w_per_m_k": [0.809, 0.9, 0.94], "by_temperature_w_per_m_k": {"100 K": 0.469, "150 K": 0.637, "200 K": 0.749, "250 K": 0.828, "300 K": 0.883, "400 K": 0.952, "500 K": 0.991, "600 K": 1.01}}, "dielectric_response": {"method": "Perturbation theory in r²SCAN+rVV10 by our DFT code, on a shifted 2×2×2 mesh, with the ions' part from the harmonic modes at Γ. One soft mode can dominate that part in a cell.", "known_error": "These weren't themselves checked against measurements. In 356 oxide cells both constants were a median 2% above those of a method in VASP, whose static constant erred by about 25% against measured oxides. That one was 1.6 to 1.8 times too high for five of nine films with much La or Zr, and only 0.4 to 0.6 of the four highest measured constants, those of Nb₂O₅, SrTa₂O₆, LaLuO₃ and a bismuth borate.", "electronic_dielectric_constant": 3.52, "static_dielectric_constant": 10.4, "mean_born_charges_e": {"Ga": 3.05, "Ge": 3.49, "O": -1.93}}, "run_times": ["r²SCAN+rVV10 relaxation, perturbation theory with a field and Allen–Feldman sums in our DFT code (98 atoms): 713 s on 16 vCPUs (Intel Xeon)."]}